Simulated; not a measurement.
{"formula": "K2PbVCl6", "space_group": "P-1", "property": "band gap", "method": {"name": "HSE06, without phonons or spin–orbit coupling, but for the values that name the coupling", "program": "dft", "known_error": "In our tests on 44 magnetic insulators of 3d metals, HSE06 missed the measured gap, mostly an edge of absorption, by 0.7 eV on average, and was usually too wide."}, "notes": ["Whether the gap is direct is judged in the zone of the magnetic cell, which is twice as large as the crystal's primitive cell and folds its bands.", "Excitations within a partly filled d shell can absorb light far below this gap.", "That is with the moments along c, and is only an estimate, since a magnet's band edges may be other states in the two methods.", "The remaining notes are on the crystal's structure and ground state.", "r²SCAN+U+rVV10 can choose the wrong magnetic order, or give one to a crystal that really has none."], "caution": "The crystal's structure or ground state is in some doubt; see the notes after the results.", "structure": {"cell": {"a": 7.16, "b": 7.231, "c": 7.327, "alpha": 90.58, "beta": 118.34, "gamma": 119.2}, "sites": [["K", "2i", 0.4952, 0.2552, 0.7267], ["Pb", "1a", 0, 0, 0], ["V", "1g", 0, 0.5, 0.5], ["Cl", "2i", 0.0206, 0.8087, 0.3422], ["Cl", "2i", 0.0804, 0.7062, 0.8333], ["Cl", "2i", 0.4699, 0.6807, 0.6852]], "relaxed_in": "r²SCAN+U+rVV10 (U = 1 eV on V)", "starting_structure": "a calculated one from the Alexandria database"}, "values": {"band_gap_eV": 3.57, "gap_type": "indirect", "least_direct_gap_eV": 3.63, "band_gap_with_spin_orbit_eV": 2.91, "sizes_of_the_largest_moments_within_atomic_spheres_μB": {"V": 2.5}}, "ground_state": {"method": "r²SCAN+U+rVV10", "program": "dft", "energy_above_hull_meV_per_atom": 47, "band_gap_eV": 2.75, "band_gap_with_spin_orbit_eV": 2.09, "magnetic_order": "antiferromagnetic", "kind_of_order_is_decided_in_this_method": false}, "notes_on_the_results": {"notes": ["The gap with spin–orbit coupling is HSE06's, less the 0.66 eV that the coupling takes from the gap in r²SCAN+U+rVV10 on this structure.", "The remaining notes are on the crystal's structure and ground state.", "The magnetic order is undecided, since the lowest states are too close to rank with confidence. The spins lie 7.2 Å or more apart and hardly couple, so they would be paramagnetic at all but the lowest temperatures.", "The gap depends on the order: in r²SCAN+U+rVV10 and on the same k-points, another state, with a net moment of 3.0 μB per formula unit, has a gap that is 0.19 eV narrower."]}, "run_times": {"this_property": ["HSE06 single point with band energies (20 atoms, 18 k-points, bands at 7 k-points, spin-polarised): 66 s on 32 vCPUs (Intel Xeon)."]}}